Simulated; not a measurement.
{"series": "Ions by the loss of OH from HfClₙ(OH)2, in the gas", "what_changes": "the number of Cl ligands, n", "about": "These values are gathered from the members' own records, and the series may have further members that aren't given here. A pair of members is compared in the methods that have both. The methods disagree on it if two put it in opposite orders, each by more than any stated margin, and it's otherwise too close to tell if one is within that margin. Signs are counted likewise. A percentage is null where the mean size is within the margin. Agreement between methods doesn't show that they're right.", "quantities": [{"quantity": "the threshold at 0 K of dissociative attachment, with the electron on what is lost, in eV", "methods_and_checks": ["A threshold is the least energy that an electron has to bring for the parts at rest, with no barrier or resonance calculated, and a negative one means that the step gives out energy. Single points in PySCF, in a triple-zeta basis with diffuse functions (quadruple zeta for CCSD(T)), on ωB97X-D3(BJ) structures, with a shared spin–orbit shift and, unless the value is vertical, zero-point energy. A member may never have been made. Each ion has the lowest form that any start reached. Other isomers weren't searched for, and may lie lower. Thresholds of attachment aren't checked against measurements."], "members": [{"member": "e⁻ + Hf(OH)2 → Hf(OH) + OH⁻", "ωB97M-V": 3.9, "PBE0-D3(BJ)": 3.88, "r²SCAN-D4": 3.75, "B2GP-PLYP-D3(BJ)": 3.94, "CCSD(T)": 3.89}, {"member": "e⁻ + HfCl(OH)2 → HfCl(OH) + OH⁻", "ωB97M-V": 3.73, "PBE0-D3(BJ)": 4.05, "r²SCAN-D4": 4.13, "B2GP-PLYP-D3(BJ)": 3.83, "CCSD(T)": 3.68}, {"member": "e⁻ + HfCl2(OH)2 → HfCl2(OH) + OH⁻", "ωB97M-V": 4.04, "PBE0-D3(BJ)": 4.0, "r²SCAN-D4": 4.01, "B2GP-PLYP-D3(BJ)": 4.03, "CCSD(T)": 3.98}], "agreement": {"margin": 0.05, "all methods": {"on_each_member's_sign": {"agree": 3, "disagree": 0}, "on_each_pair's_order": {"agree": 1, "disagree": 2}}, "PBE0-D3(BJ) against ωB97M-V": {"on_each_member's_sign": {"agree": 3, "disagree": 0}, "on_each_pair's_order": {"agree": 1, "disagree": 1, "too_close_to_tell": 1}, "mean_difference": 0.0867, "mean_absolute_difference_as_percent_of_the_mean_size": 3.3, "mean_absolute_difference_in_changes_between_members_as_percent_of_their_mean_size": 116.1}, "r²SCAN-D4 against ωB97M-V": {"on_each_member's_sign": {"agree": 3, "disagree": 0}, "on_each_pair's_order": {"agree": 1, "disagree": 2}, "mean_difference": 0.0733, "mean_absolute_difference_as_percent_of_the_mean_size": 5.0, "mean_absolute_difference_in_changes_between_members_as_percent_of_their_mean_size": 177.4}, "B2GP-PLYP-D3(BJ) against ωB97M-V": {"on_each_member's_sign": {"agree": 3, "disagree": 0}, "on_each_pair's_order": {"agree": 3, "disagree": 0}, "mean_difference": 0.0433, "mean_absolute_difference_as_percent_of_the_mean_size": 1.3, "mean_absolute_difference_in_changes_between_members_as_percent_of_their_mean_size": 35.5}, "CCSD(T) against ωB97M-V": {"on_each_member's_sign": {"agree": 3, "disagree": 0}, "on_each_pair's_order": {"agree": 3, "disagree": 0}, "mean_difference": -0.04, "mean_absolute_difference_as_percent_of_the_mean_size": 1.0, "mean_absolute_difference_in_changes_between_members_as_percent_of_their_mean_size": 16.1}}}, {"quantity": "the threshold at 0 K of dissociative ionisation, in eV", "methods_and_checks": ["A threshold is the least energy that an electron has to bring for the parts at rest, with no barrier or resonance calculated, and a negative one means that the step gives out energy. Single points in PySCF, in a triple-zeta basis with diffuse functions (quadruple zeta for CCSD(T)), on ωB97X-D3(BJ) structures, with a shared spin–orbit shift and, unless the value is vertical, zero-point energy. A member may never have been made. Each ion has the lowest form that any start reached. Other isomers weren't searched for, and may lie lower. The check that follows covers only the members that are marked as within it. On 16 measured thresholds of dissociative ionisation (of halomethanes, three hydrides and three carbonyls), ωB97M-V is off by a mean of 0.25 eV (2.1%), which passes the limit of 3% that was set beforehand, as do its trends."], "members": [{"member": "e⁻ + Hf(OH)2 → Hf(OH)⁺ + OH + 2 e⁻", "note": "In ωB97M-V, Hf(OH)⁺ is a mixture of spins (⟨S²⟩ is 0.22, against 0.00 for a pure singlet), and no energy is corrected for that.", "ωB97M-V": 12.03, "PBE0-D3(BJ)": 11.88, "r²SCAN-D4": 11.74, "B2GP-PLYP-D3(BJ)": 12.12, "CCSD(T)": 12.17}, {"member": "e⁻ + HfCl(OH)2 → HfCl(OH)⁺ + OH + 2 e⁻", "ωB97M-V": 12.62, "PBE0-D3(BJ)": 12.47, "r²SCAN-D4": 12.58, "B2GP-PLYP-D3(BJ)": 12.61, "CCSD(T)": 12.69}, {"member": "e⁻ + HfCl2(OH)2 → HfCl2(OH)⁺ + OH + 2 e⁻", "ωB97M-V": 13.08, "PBE0-D3(BJ)": 12.91, "r²SCAN-D4": 12.98, "B2GP-PLYP-D3(BJ)": 13.1, "CCSD(T)": 13.13}], "agreement": {"margin": 0.05, "all methods": {"on_each_member's_sign": {"agree": 3, "disagree": 0}, "on_each_pair's_order": {"agree": 3, "disagree": 0}}, "PBE0-D3(BJ) against ωB97M-V": {"on_each_member's_sign": {"agree": 3, "disagree": 0}, "on_each_pair's_order": {"agree": 3, "disagree": 0}, "mean_difference": -0.157, "mean_absolute_difference_as_percent_of_the_mean_size": 1.2, "mean_absolute_difference_in_changes_between_members_as_percent_of_their_mean_size": 1.9}, "r²SCAN-D4 against ωB97M-V": {"on_each_member's_sign": {"agree": 3, "disagree": 0}, "on_each_pair's_order": {"agree": 3, "disagree": 0}, "mean_difference": -0.143, "mean_absolute_difference_as_percent_of_the_mean_size": 1.1, "mean_absolute_difference_in_changes_between_members_as_percent_of_their_mean_size": 23.8}, "B2GP-PLYP-D3(BJ) against ωB97M-V": {"on_each_member's_sign": {"agree": 3, "disagree": 0}, "on_each_pair's_order": {"agree": 3, "disagree": 0}, "mean_difference": 0.0333, "mean_absolute_difference_as_percent_of_the_mean_size": 0.3, "mean_absolute_difference_in_changes_between_members_as_percent_of_their_mean_size": 9.5}, "CCSD(T) against ωB97M-V": {"on_each_member's_sign": {"agree": 3, "disagree": 0}, "on_each_pair's_order": {"agree": 3, "disagree": 0}, "mean_difference": 0.0867, "mean_absolute_difference_as_percent_of_the_mean_size": 0.7, "mean_absolute_difference_in_changes_between_members_as_percent_of_their_mean_size": 8.6}}}, {"quantity": "the threshold at 0 K of dissociative attachment, with the electron on what remains, in eV", "methods_and_checks": ["A threshold is the least energy that an electron has to bring for the parts at rest, with no barrier or resonance calculated, and a negative one means that the step gives out energy. Single points in PySCF, in a triple-zeta basis with diffuse functions (quadruple zeta for CCSD(T)), on ωB97X-D3(BJ) structures, with a shared spin–orbit shift and, unless the value is vertical, zero-point energy. A member may never have been made. Each ion has the lowest form that any start reached. Other isomers weren't searched for, and may lie lower. Thresholds of attachment aren't checked against measurements."], "members": [{"member": "e⁻ + Hf(OH)2 → Hf(OH)⁻ + OH", "note": "In ωB97M-V, Hf(OH)⁻ slid away from the electronic state that it started in.", "ωB97M-V": 5.77, "PBE0-D3(BJ)": 5.37, "r²SCAN-D4": 5.17, "B2GP-PLYP-D3(BJ)": 5.8, "CCSD(T)": 5.72}, {"member": "e⁻ + HfCl(OH)2 → HfCl(OH)⁻ + OH", "ωB97M-V": 4.75, "PBE0-D3(BJ)": 4.78, "r²SCAN-D4": 4.96, "B2GP-PLYP-D3(BJ)": 4.82, "CCSD(T)": 4.73}, {"member": "e⁻ + HfCl2(OH)2 → HfCl2(OH)⁻ + OH", "ωB97M-V": 4.7, "PBE0-D3(BJ)": 4.62, "r²SCAN-D4": 4.74, "B2GP-PLYP-D3(BJ)": 4.7, "CCSD(T)": 4.59}], "agreement": {"margin": 0.05, "all methods": {"on_each_member's_sign": {"agree": 3, "disagree": 0}, "on_each_pair's_order": {"agree": 2, "disagree": 0, "too_close_to_tell": 1}}, "PBE0-D3(BJ) against ωB97M-V": {"on_each_member's_sign": {"agree": 3, "disagree": 0}, "on_each_pair's_order": {"agree": 2, "disagree": 0, "too_close_to_tell": 1}, "mean_difference": -0.15, "mean_absolute_difference_as_percent_of_the_mean_size": 3.4, "mean_absolute_difference_in_changes_between_members_as_percent_of_their_mean_size": 40.2}, "r²SCAN-D4 against ωB97M-V": {"on_each_member's_sign": {"agree": 3, "disagree": 0}, "on_each_pair's_order": {"agree": 2, "disagree": 0, "too_close_to_tell": 1}, "mean_difference": -0.117, "mean_absolute_difference_as_percent_of_the_mean_size": 5.6, "mean_absolute_difference_in_changes_between_members_as_percent_of_their_mean_size": 75.7}, "B2GP-PLYP-D3(BJ) against ωB97M-V": {"on_each_member's_sign": {"agree": 3, "disagree": 0}, "on_each_pair's_order": {"agree": 2, "disagree": 0, "too_close_to_tell": 1}, "mean_difference": 0.0333, "mean_absolute_difference_as_percent_of_the_mean_size": 0.7, "mean_absolute_difference_in_changes_between_members_as_percent_of_their_mean_size": 6.5}, "CCSD(T) against ωB97M-V": {"on_each_member's_sign": {"agree": 3, "disagree": 0}, "on_each_pair's_order": {"agree": 2, "disagree": 0, "too_close_to_tell": 1}, "mean_difference": -0.06, "mean_absolute_difference_as_percent_of_the_mean_size": 1.2, "mean_absolute_difference_in_changes_between_members_as_percent_of_their_mean_size": 8.4}}}]}